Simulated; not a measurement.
{"formula": "K2(OH)Br", "space_group": "P2_1/m", "property": "point defect", "of": {"defect": "interstitial H"}, "method": {"name": "r²SCAN supercell at one k-point, searched from several starting structures in PBEsol, corrected for its size, and set against HSE06's band edges", "program": "VASP 6.6.1, with our DFT code for the band edges and the permittivity, and pydefect 0.10.1 for the correction"}, "notes": ["Charges from +1 to −1 were calculated, in a supercell of 50 atoms whose images lie 10.0 Å apart. There, at one mean-value k-point, away from Γ, VASP relaxed eleven defect structures with PBEsol, and then, with r²SCAN, the best at each charge that the defect held. A relaxation stops, often at its first step in the second functional, once it is predicted to gain under 4 meV more in the first or 8 meV in the second, and that gain is counted. One that runs out of steps may have up to 50 meV left. The size correction (after Kumagai and Oba) uses a static permittivity of 5.4 to 6.2 by axis.", "Only its likeliest places were calculated, so a lower one may have been missed. Only the nearest neighbours are listed, so longer bonds may be left out. HSE06 often makes so wide a gap too narrow, by a few tenths of an eV or, in the widest, by over 2 eV, so levels may lie further from one edge or both than is given, and one just inside the true gap may be missed. The edges' error also passes into the formation energies of charged states, and of those with a shallow or localised carrier.", "The remaining notes are on the crystal's structure and ground state.", "The gap in r²SCAN is typically 20 to 30% too narrow, by our tests."], "caution": "Some of these results are doubtful; see the notes after them.", "values": {"host_band_gap_eV": 5.17, "stable_charges": [1, 0, -1], "transition_levels": [{"charges": "+1/0", "above_valence_band_eV": 3.42, "below_conduction_band_eV": 1.75, "kind": "electron localised at the defect"}, {"charges": "0/-1", "above_valence_band_eV": null, "below_conduction_band_eV": null}], "formation_energy_with_fermi_level_at_valence_band_top_eV": {"+1": -1.78, "0": 1.64, "-1": 6.13}, "formation_energy_with_fermi_level_in_mid_gap_eV": 0.81, "growth_for_these_energies": {"favours_the_defect": "most", "chemical_potentials_from_elements_at_0_K_eV": {"H": -0.71}, "in_equilibrium_with": ["H₂ gas at 1000 K and 1 bar"]}, "opposite_growth": {"chemical_potentials_from_elements_at_0_K_eV": {"H": -1.96}, "in_equilibrium_with": ["solid KOH from the Materials Project", "solid K₂O₂ from the Materials Project"], "adds_to_formation_energy_eV": 1.25}, "unpaired_electrons": {"+1": 0, "0": 1, "-1": 0}, "capture_of_a_carrier": {"charge_before": 0, "captures": "hole", "zero_phonon_line_eV": 3.42, "relaxation_energy_eV": 3.14, "mean_phonon_energy_meV": 153, "huang_rhys_factor": null, "classical_barrier_to_nonradiative_capture_eV": 0.01, "emission_peak_if_radiative_eV": null, "emission_width_at_300_K_eV": null}}, "structure": {"cell": {"a": 6.71, "b": 4.248, "c": 8.47, "beta": 108.15}, "sites": [["K", "2e", 0.205, 0.25, 0.3818], ["K", "2e", 0.2098, 0.25, 0.966], ["O", "2e", 0.8135, 0.25, 0.8281], ["H", "2e", 0.6622, 0.25, 0.7887], ["Br", "2e", 0.6784, 0.25, 0.3]], "relaxed_in": "r²SCAN", "starting_structure": "a calculated one from the Materials Project"}, "ground_state": {"method": "r²SCAN", "program": "our DFT code", "energy_above_hull_meV_per_atom": 3, "magnetic_order": "none"}, "notes_on_the_results": {"notes": ["Aligned by the mean electrostatic potential, HSE06's valence-band top lies 0.74 eV below r²SCAN's, and its conduction-band bottom 0.17 eV above r²SCAN's, whose gap is 4.26 eV with the supercell's settings. Unless it is said below, a deep level stays put while those edges move, so its depth changes by that edge's shift.", "At the level (+1/0) the electron is localised in an antibonding orbital around one O (one with 2 H and 5 K neighbours). Its energy is taken from the orbital that it fills, in the distorted cell with that orbital empty, since r²SCAN would spread it out, and moves with the conduction-band bottom from r²SCAN to HSE06. The level (0/−1) isn't settled, since if the localised electron comes out too deep, it comes out too near the conduction band. The crossing (+1/−1) doesn't depend on that, and lies 3.95 eV above the valence-band top.", "At a charge of +1, it has 1 O at 0.98 Å. At a charge of −1, it has 4 K at 2.44 to 2.56 Å. At a charge of 0 the defect has the localised electron. 43% of its orbital is on one O, with 30% on one H and 7% on one K nearby. The O's 2 bonds to H, of 0.98 Å, change by between −0.01 and +0.43 Å, and its 5 bonds to K, of 2.88 to 3.33 Å, change by between −0.66 and +0.41 Å. The O moves 0.76 Å relative to those neighbours.", "These energies put the crystal 3 meV per atom above its competing phases of other formulas, which is within the functional's error, so it is taken as level with them, which narrows the chemical potentials' range or fixes them.", "At a charge of 0 the defect can capture a hole from the valence-band top, which frees 3.42 eV. The atoms then move, by 7.4 amu^½ Å in mass-weighted distance, and give 3.14 eV to phonons, so the emission peaks at 0.28 eV. Of that relaxation, 0.43 eV is the correction for the cell's size, mostly for the ions' polarisation beyond it. The motion and its forces are only those within the cell. By the forces that set off that motion, the phonons' mean energy is 153 meV, and so the Huang–Rhys factor is 21. That makes the band 1.63 eV wide at half its height in the cold, and 1.63 eV at 300 K. The two states' parabolas cross 0.01 eV up, which is the classical barrier to capture without light. Any error in HSE06's gap passes into these energies. Stiff modes rule the phonons' mean energy, and far softer ones the atoms' motion, so that Huang–Rhys factor can't be trusted. By these energies so much of what the capture frees goes to phonons that it would hardly give light, so its peak and width are only for information. The hole is taken from its band's edge, though by this method it first traps itself in this crystal, by 0.96 eV, which would lower the zero-phonon line by as much. In our tests in GaN, this method's emission peaks were 0.15 to 0.9 eV too low.", "These numbers aren't settled, and are only for information. Counted from the valence-band top, the runs put the level (0/−1) at 4.49 eV.", "Br₂, H₂ and O₂ are taken as no richer than at 1000 K and 1 bar, and all else is at 0 K. Steam and hydrogen's other gaseous compounds are counted only as solids at 0 K, so in a crystal that hydrogen reduces easily the true formation energy is higher. With the Fermi level less than 1.78 eV above the valence-band top its energy is below zero, so it would form until it had pushed the Fermi level back."], "on_the_method": {"known_error": "This sort of defect wasn't checked systematically, but donors' levels deeper than 0.1 eV were 0.4 eV from measured ones on average, and anion vacancies' 0.6 eV; formation energies were 0.5 eV off for Schottky and Frenkel pairs, nearly all in halides, and a like calculation of neutral oxygen vacancies was 0.8 eV off."}}, "run_times": {"this_property": ["Our DFT code, r²SCAN single point (10 atoms, 36 k-points): 10 s on 4 vCPUs (Intel Xeon).", "Our DFT code, HSE06 single point with band energies (10 atoms, 30 k-points, bands at 3 k-points): 43 s on 16 vCPUs (Intel Xeon).", "Our DFT code, r²SCAN single point with band energies (10 atoms, 96 k-points, bands at 4 k-points): 13 s on 4 vCPUs (Intel Xeon).", "Our DFT code, r²SCAN DFPT Γ-point phonons, permittivity and Born charges with their ground state (10 atoms, 36 k-points, further k-points of its own for the field's response): 19 s on 16 vCPUs (AMD EPYC).", "pydefect, finite-size charge corrections, 14 runs: 1 to 3 s each on 4 vCPUs (AMD EPYC), summing to 31 s.", "Its runs, timed or not, include those on the perfect crystal, and any on an element, but not those behind its hull of competing phases."]}}